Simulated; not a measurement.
{"title": "On bare α-Al₂O₃(0001), MoF₆ converts the oxide: one Al atom leaves with F ligands, and the rest of the reagent stays", "sort": "conversion", "process": "A model of a step in thermal atomic layer etching. Materials and reagents are varied systematically, so this pair needn't be a known or workable etch.", "surface": "bare α-Al₂O₃(0001). The reacting atom is one of the top Al atoms, chosen for its low coordination. It starts with 3 O as neighbours.", "notation": "Each energy is that of its equation's right side less the left, so it's negative where energy is released. What isn't in square brackets is a gas.", "series": [{"series": "On oxides, MoF₆ converts the oxide: a metal atom leaves with F ligands, and the rest of the reagent stays", "what_changes": "the surface", "here": "bare α-Al₂O₃(0001)"}, {"series": "On bare α-Al₂O₃(0001), a reagent converts the oxide: one Al atom leaves with F ligands, and the rest of the reagent stays", "what_changes": "the reagent", "here": "MoF₆"}], "method": {"slab": "The slab was cut from the bulk crystal, with 4 Al–O₃–Al layers, of which the lowest is held. Its back is bare and relaxed. For this record DFT relaxed all but the 35 held atoms of the slab's 140 (Al₅₆O₈₄), in a periodic cell of 12.58 by 12.58 Å at 120° (1.37 nm²) that is 27.5 Å high.", "dft": "Plane-wave PAW DFT in our DFT code, with a cutoff of 570 eV (around which the plane waves fade out), the Γ point alone, Gaussian smearing of 0.02 eV and a dipole correction. Each gas is one molecule in a box, at the same cutoff. Structures were converged on r²SCAN+rVV10's own forces, to 0.03 eV/Å unless a doubt says otherwise, by our optimiser, in which a learned potential only chooses the next point. Each energy is then a single point with a search for lower electronic states, magnetic ones included. The values in HSE06-D3(BJ), rev-vdW-DF2, RPBE and ωB97M-V are such single points on r²SCAN+rVV10's structures, and not those methods' own minima or saddles. RPBE has no dispersion term, so can put a state that dispersion binds, as it does a large adsorbed molecule, far too high.", "search": "Each changed surface was searched with the potential PET-MAD-S 1.6, learned from r²SCAN without spin, with D3(BJ) added, in 432 relaxations from random starts, short hot dynamics, ligands placed anew and hops of anions. Only forms in which every ligand is whole and bonded to some metal atom or the new centre, and no other metal atom has moved by over 1.6 Å, were counted. Those counts include a deeper search, from new starts and with more moves of anions, for the surface with 1 Mo in place of its Al atom, and 3 F adsorbed. Molecules' shapes and spins were searched with the learned potential OrbMol-v2. DFT relaxed the lowest one or few of each, and its own lowest is given. A lower form may exist."}, "known_errors": ["This sort of step hasn't been checked against measurements on surfaces.", "A search with twice the effort and another seed led DFT to a form of one of the changed surfaces over 0.1 eV lower in 11 of 46 repeated cases (by up to 1.33 eV). Those repeats were made without any deeper search. On halides, slabs with 1.5 to 2.1 times the atoms changed 12 cases' energies by 0.076 eV on average (2.1% of their mean size), and by at most 0.22. VASP, on the same structures and where it found the same total moments, changed 26 cases' energies by 0.035 eV on average (1.3% of their mean size), and by at most 0.18. A finer k-mesh changed 24 cases' energies by 0.007 eV on average (0.2% of their mean size), and by at most 0.08.", "With two or more ligands on the atom, one search alone can miss a far lower form. ", "Molecules and crystals passed our check of the changes between like cases, against measured or tabulated enthalpies, which include the vibrations that these energies lack. r²SCAN+rVV10's mean errors, with their shares of the enthalpies' mean size, were 0.17 eV (5%) for 19 sublimations of halides, 0.10 eV (9%) for 13 gaseous dimers and adducts, 0.31 eV (33%) for 9 gas reactions that each exchange two to four F for Cl (half of it from InF₃ alone) and 0.33 eV (35%) for 4 reactions that form gaseous acetylacetonates. In the first two groups its values mostly lie above the enthalpies. On r²SCAN+rVV10's structures the four shares were 4, 8, 50 and 52% in HSE06-D3(BJ); 11, 10, 39 and 46% in rev-vdW-DF2; 43, 42, 41 and 53% in RPBE; 4, 5, 35 and 24% in ωB97M-V.", "Energies are electronic ones, extrapolated to no smearing, with no zero-point, thermal or entropy terms and no spin–orbit coupling. They hold for this slab and coverage, and the slab's size wasn't varied for this case.", "These are differences between minima. No barrier was calculated, nor any decomposition of the ligands, and each gas is the one written molecule, though some would condense or form larger ones.", "A conversion counts from the free reagent and the bare surface, so it includes the binding of all that stays. The merely adsorbed reagent may lie far lower, so a negative value doesn't show that the oxide is etched."], "values": [{"quantity": "energy of the conversion", "definition": "[the starting surface] + MoF₆ → [the surface with 1 Mo in place of its Al atom, and 3 F adsorbed] + AlF₃", "eV": {"r²SCAN+rVV10": -4.12, "HSE06-D3(BJ)": -4.56, "rev-vdW-DF2": -4.14, "RPBE": -4.36, "ωB97M-V": -4.46}, "agreement": "The 4 methods with dispersion agree on the sign, and span 0.44 eV, or 11% of r²SCAN+rVV10's value. RPBE, without dispersion, has the same sign as r²SCAN+rVV10."}], "notes": ["In the converted surface, 1 of the surface's own O has changed site. That state's energy includes this, on which the methods can differ much."], "states": {"about": "All of these are r²SCAN+rVV10's, unless a key names another method. An atom's number is its place in the cell, and a bonded neighbour is any atom within about 1.3 times the sum of the covalent radii. A slab's gap and edges are those of the whole thin slab at its k-points, surface states and underside included, so they aren't the material's own. Where a molecule has no bound empty level, its LUMO is a state of its box. The dipole is the whole cell's, and is positive where its positive end is on top. Numbers differ from state to state. Positions are those of the reacting atom, its ligands and their bonded neighbours, or of the atoms around a vacancy, with the vacuum along +z.", "each": [{"state": "the starting surface", "formula": "Al₅₆O₈₄", "bonded_neighbours_Å": {"Al139": "O130 1.69, O126 1.69, O118 1.69"}, "bonds_that_tie_it_to_the_surface_Å": {"Al139": [1.69, 1.69, 1.69]}, "bader_charges_e": {"Al139": 2.55}, "gap_eV": {"r²SCAN+rVV10": 5.37, "HSE06-D3(BJ)": 6.18}, "band_edges_from_the_vacuum_eV": {"r²SCAN+rVV10": {"highest_filled": -6.65, "lowest_empty": -1.28}, "HSE06-D3(BJ)": {"highest_filled": -7.37, "lowest_empty": -1.19}}, "dipole_e_Å": 0.01, "positions_Å": "O118 10.56 3.56 12.62; O126 8.71 5.81 12.62; O130 7.69 3.08 12.62; Al139 8.98 4.15 12.76"}, {"state": "MoF₆", "formula": "MoF₆", "bonded_neighbours_Å": {"Mo1": "F5 1.83, F4 1.83, F7 1.83, F3 1.83, F6 1.83, F2 1.83"}, "bader_charges_e": {"Mo1": 3.25, "F7": -0.54}}, {"state": "the surface with 1 Mo in place of its Al atom, and 3 F adsorbed", "formula": "Al₅₅MoO₈₄F₃", "other_starts_relaxed_by_dft_lie_higher_by_eV": [0.29, 1.1, 1.1, 1.15, 1.33], "bonded_neighbours_Å": {"Mo140": "O130 1.68, O126 1.80, O118 1.80, O116 1.81"}, "bonds_that_tie_it_to_the_surface_Å": {"Mo140": [1.8, 1.8, 1.81]}, "ligands'_bonds_to_metal_atoms_Å": ["F: F141–Al102 2.09, F141–Al112 1.89, F141–Al137 1.88", "F: F142–Al139 1.66", "F: F143–Al137 1.64"], "bader_charges_e": {"Mo140": 2.76, "F141": -0.93, "F142": -0.89, "F143": -0.88, "sum over the ligands": -2.7}, "gap_eV": {"r²SCAN+rVV10": 2.75, "HSE06-D3(BJ)": 3.94}, "band_edges_from_the_vacuum_eV": {"r²SCAN+rVV10": {"highest_filled": -7.67, "lowest_empty": -4.91}, "HSE06-D3(BJ)": {"highest_filled": -8.5, "lowest_empty": -4.56}}, "dipole_e_Å": -1.12, "positions_Å": "Al102 6.24 3.59 11.29; Al112 7.18 6.32 11.68; O116 7.68 3.11 12.67; O118 10.57 3.58 12.70; O126 8.62 5.78 12.73; O130 9.00 4.09 15.04; Al137 4.36 5.77 13.34; Al139 8.09 8.81 13.27; Mo140 9.00 4.14 13.37; F141 5.99 5.19 12.62; F142 8.15 8.81 14.93; F143 4.60 5.61 14.95"}, {"state": "AlF₃", "formula": "AlF₃", "bonded_neighbours_Å": {"Al1": "F4 1.63, F3 1.63, F2 1.63"}, "bader_charges_e": {"Al1": 2.6, "F2": -0.87, "F3": -0.87, "F4": -0.87}, "homo_lumo_gap_eV": {"r²SCAN+rVV10": 8.18, "HSE06-D3(BJ)": 9.33}, "positions_Å": "Al1 8.02 8.16 7.73; F2 8.25 8.48 9.31; F3 8.06 6.62 7.20; F4 7.74 9.38 6.69"}]}, "run_times": ["r²SCAN+rVV10 relaxation in our DFT code, with the learned potential PET-MAD choosing the steps, 7 runs (140 to 143 atoms): 36 to 352 s each on 16 vCPUs (AMD EPYC, Intel Xeon).", "r²SCAN+rVV10 single point in our DFT code, with a search for lower electronic states, 7 runs (140 to 143 atoms): 47 to 177 s each on 16 vCPUs (AMD EPYC, Intel Xeon).", "search for low forms with the learned potential PET-MAD and D3(BJ), 4 runs (142 to 143 atoms): 1,704 to 5,005 s each on 16 vCPUs (AMD EPYC, Intel Xeon).", "search for low forms with the learned potential PET-MAD and D3(BJ) (140 atoms): 2,277 s on 32 vCPUs (Intel Xeon).", "rev-vdW-DF2 single point in our DFT code, with a search for lower electronic states, 2 runs (140 to 143 atoms): 32 to 65 s each on 16 vCPUs (AMD EPYC).", "RPBE single point in our DFT code, with a search for lower electronic states, 2 runs (140 to 143 atoms): 20 to 31 s each on 16 vCPUs (AMD EPYC).", "HSE06-D3(BJ) single point in our DFT code, with a search for lower electronic states (140 atoms): 16 s on one H200.", "ωB97M-V single point in our DFT code, with a search for lower electronic states (140 atoms): 20 s on one H200.", "search for a molecule's low forms with the learned potential OrbMol-v2, 2 runs (4 to 7 atoms): 17 to 21 s each on 8 vCPUs (AMD EPYC, Intel Xeon).", "r²SCAN+rVV10 relaxation of a molecule in our DFT code, with the learned potential OrbMol-v2 choosing the steps, 2 runs (4 to 7 atoms): 13 to 21 s each on 16 vCPUs (AMD EPYC).", "r²SCAN+rVV10 single point of a molecule in our DFT code, with a search for lower electronic states, 2 runs (4 to 7 atoms): 29 to 43 s each on 8 vCPUs (AMD EPYC).", "rev-vdW-DF2 single point of a molecule in our DFT code, with a search for lower electronic states, 2 runs (4 to 7 atoms): 18 to 20 s each on 8 vCPUs (AMD EPYC).", "RPBE single point of a molecule in our DFT code, with a search for lower electronic states, 2 runs (4 to 7 atoms): 10 to 12 s each on 8 vCPUs (AMD EPYC).", "HSE06-D3(BJ) single point of a molecule in our DFT code, with a search for lower electronic states (7 atoms): 9 s on one H200.", "ωB97M-V single point of a molecule in our DFT code, with a search for lower electronic states (7 atoms): 19 s on one H200.", "HSE06-D3(BJ) single point in our DFT code, with a search for lower electronic states (143 atoms): 215 s on 16 vCPUs (AMD EPYC).", "ωB97M-V single point in our DFT code, with a search for lower electronic states (143 atoms): 1,384 s on 16 vCPUs (Intel Xeon).", "HSE06-D3(BJ) single point of a molecule in our DFT code, with a search for lower electronic states (4 atoms): 20 s on 8 vCPUs (AMD EPYC).", "ωB97M-V single point of a molecule in our DFT code, with a search for lower electronic states (4 atoms): 63 s on 8 vCPUs (AMD EPYC)."]}